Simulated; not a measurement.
{"formula": "TlNb3VCl11", "space_group": "Pnma", "property": "magnetic ground state among collinear orders", "method": {"name": "r²SCAN+U (U = 1 eV on V)", "program": "dft", "known_error": "On oxides and halides with a U in our tests, it told rightly whether a magnet has a net moment or is an antiferromagnet in 158 of 184, missed measured ordered moments by 0.3 μB on average, and gave an order to 10 of 11 that really have none. Its competing phases and elements may have used any of our builds. Put on one zero, their energies agreed within 0.13 meV per atom in nine of ten, but about one magnetic run in fifty ended in another state."}, "notes": ["The moments are spins alone, and a site's is that within a sphere whose radius is about 0.4 of its atom's shortest bond.", "A label such as Nb1 counts that element's sites, in the structure's order.", "The values with spin–orbit coupling rest on a further run, with no atom moved and the spins started along c. All the others leave it out.", "In our tests on five chlorides and bromides, the gap in r²SCAN with a U was up to 1.5 eV too narrow."], "caution": "Some of these results are doubtful; see the notes after them.", "structure": {"cell": {"a": 13.106, "b": 6.837, "c": 17.249}, "sites": [["Tl", "4c", 0.0432, 0.25, 0.2311], ["Nb", "4c", 0.311, 0.25, 0.8512], ["Nb", "8d", 0.2471, 0.5446, 0.4843], ["V", "4c", 0.3192, 0.25, 0.6608], ["Cl", "4c", 0.1392, 0.25, 0.9072], ["Cl", "4c", 0.173, 0.25, 0.5681], ["Cl", "4c", 0.3245, 0.25, 0.4136], ["Cl", "4c", 0.3429, 0.25, 0.0778], ["Cl", "4c", 0.4632, 0.25, 0.7527], ["Cl", "8d", 0.0855, 0.5023, 0.4154], ["Cl", "8d", 0.105, 0.0053, 0.0769], ["Cl", "8d", 0.2438, 0.0079, 0.7523]], "relaxed_in": "r²SCAN+U (U = 1 eV on V)", "starting_structure": "a measured one from the Crystallography Open Database"}, "values": {"magnetic_order": "antiferromagnetic", "kind_of_order_is_decided_in_this_method": true, "net_moment_μB_per_formula_unit": 0.0, "site_moments_μB": {"Nb1": [0.16, -0.16], "Nb2": [0.19, -0.19], "V": [2.45, -2.45], "Cl4": [0.03, -0.03], "Cl6": [0.03, -0.03]}, "with_spin_orbit": {"sizes_of_spin_moments_μB": {"Nb": 0.18, "V": 2.45}}, "without_it_on_the_same_k_points": {"sizes_of_spin_moments_μB": {"Nb": 0.18, "V": 2.45}}, "list_of_orders": [{"order": "the ground state's order (spins opposed in all of the V–V pairs at 6.84 Å, half at 7.24 Å and half at 8.06 Å)", "energy_meV_per_magnetic_atom": -1.8}, {"order": "spins opposed in all of the V–V pairs at 6.84 Å, none at 7.24 Å and half at 8.06 Å", "energy_meV_per_magnetic_atom": -1.8}, {"order": "spins opposed in all of the V–V pairs at 6.84 Å, all at 7.24 Å and half at 8.06 Å", "energy_meV_per_magnetic_atom": -1.7}, {"order": "spins opposed in none of the V–V pairs at 6.84 Å, all at 7.24 Å and all at 8.06 Å", "energy_meV_per_magnetic_atom": -0.8}, {"order": "parallel spins", "energy_meV_per_magnetic_atom": 0}]}, "ground_state": {"method": "r²SCAN+U", "program": "dft", "energy_above_hull_meV_per_atom": 0}, "notes_on_the_results": {"notes": ["By their coarse meshes of k-points, the list's energies can be several meV off.", "Spins are opposed in all of the V–V pairs at 6.84 Å and in half at 7.24 Å. With its spins parallel, the net moment is 4.00 μB per formula unit, which counts the spin outside the spheres too.", "This is the lowest state found from 11 collinear starts. The list's distances and energies, per V, are from rougher runs with fewer k-points, on the structure relaxed from parallel spins. With the two compared states relaxed and with the full k-points, this state lies 1.8 meV per V below parallel spins. The list leaves out further states, from −0.4 up."]}}